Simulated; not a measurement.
{"property": "XPS core-level shifts at a defect", "host": "bixbyite In₂O₃", "formula": "In2O3", "space_group": "Ia-3", "defect": "Si on a site of In next to a vacancy of In", "symbol": "Si_In–v_In(-2)", "charge": -2, "series": ["Core-level shifts of Si in bixbyite In₂O₃", "Core-level shifts of the host's atoms around a guest on a site of In next to a vacancy of In in bixbyite In₂O₃"], "method": "Every value is calculated by DFT, and not measured, in the plane-wave PAW program VASP 6.6.1. The cell has 160 sites, on a lattice from r²SCAN in our DFT code, with one mean-value k-point, a cutoff of 410 eV and the PAW files In_d, O and Si_GW. The start is the lowest state of this charge in an earlier search of many sites, shapes and spins, in r²SCAN and HSE06. Its relaxation is in the meta-GGA r²SCAN, as a closed shell. That state's bonds, charges and core levels are used to choose at most three atoms, within 5.5 Å of the defect. On that structure, r²SCAN, the screened hybrid HSE06 and the GGA PBEsol give each one's binding energy as the difference of two total energies (ΔSCF), without and with a whole core hole. Its electron leaves the cell, the valence electrons relax, and the atoms and the other core electrons are held. The hole has no spin, and there is no spin–orbit coupling. Such an energy holds a constant of the PAW file, so only its shift is given, from a reference in the same supercell. Our own code aligns each cell with the perfect one by its far atoms' core levels, and takes out the potential of a charged defect's images, as Kumagai and Oba's point charges (Phys. Rev. B 89, 195205) in the crystal's calculated static permittivity. Bader charges are from critic2, with the smooth valence density summed in the whole density's basins, so they can differ from all-electron ones. The warm-ups start from neutral atoms' density, which in a charged cell draws a harmless warning from VASP's mixer (BRMIX).", "definitions": "A positive shift is to a higher binding energy. It's that between two peaks of one sample, with one Fermi level, in the limit of few defects. A defect that moves the Fermi level also moves all the peaks together, which isn't counted. A charged defect's own potential is counted, with no screening by free carriers or by a nearby defect of the other sign. The initial-state part is from the Kohn–Sham core level in the ground state, and the screening part is the rest, which is negative where the electrons screen the hole better than at the reference. The final state is the one that an SCF with a closed shell reached, and there are no satellites, widths or intensities. Few atoms lie beside a dilute defect, so a shift doesn't show that its peak could be seen. A small v is a vacancy.", "lab_check": "This method missed its lab check, whose mark was a mean miss of 25%. On 36 shifts of a host's atom with one or two known bonds changed, r²SCAN's mean miss was 0.63 eV, or 56% of the measured shifts' mean size (59% in HSE06 and 52% in PBEsol). Of the 34 that were measured at 0.3 eV or more, it gave 33 the right sign and 1 almost no shift, but it gave the smaller shift of Si–H in silicon the wrong sign. All are lines of O, C, Si, Ge or As, so no metal's line was checked, and none was measured at a lone defect in a bulk crystal. They are of the same bond at a surface, at an interface or in a film, where its strain, screening and charge differ. Our shift was too large in 13 of the 14 where our defect was charged (mostly O–H), and too small in 15 of the 22 where it was neutral. On 6 shifts between two forms of a guest, mostly in heavily doped or implanted samples, r²SCAN's mean miss was 2.55 eV (89%), with every sign right. Most of that miss is from two shifts in SiO₂ between forms of opposite charge, which it made about 2.5 times too large.", "known_error": "In our tests in r²SCAN, a cell about twice as large moved 35 shifts at 16 charged defects by a mean 0.02 eV (1.5% of their mean size) and at most 0.08, and 12 shifts at 6 neutral ones by a mean 0.04 eV (6%) and at most 0.15, at a deep defect in silicon. A cutoff of 600 eV with harder PAW files for the light elements moved 20 shifts by a mean 0.01 eV (0.7%). Like atoms' core levels in the perfect cells differ by up to 0.04 eV, and mostly by under 0.01, so a shift of under 0.1 eV means little. Searching 61 defects again, with three times the random moves, found a lower state at 7 of their 183 stable charges (4%).", "notes": ["In our tests on a few gas molecules, the frozen core of this PAW file for Si made Si 2p shifts about 10% larger than all-electron ΔSCF's in PySCF with bonds to F or Cl, and about 20% with bonds to O."], "lines": [{"line": "Si 2p", "atom": "Si1", "which": "the defect's own Si", "neighbours_in_r²SCAN": "4 O at 1.63 to 1.68 Å", "Bader_charge_in_r²SCAN_e": 3.15, "against": "the line of Si_In(+1) in the same crystal", "shift_eV": {"r²SCAN": -1.52, "HSE06": -1.54, "PBEsol": -1.49}, "agreement_between_methods": "The three methods agree on the sign. They span 0.05 eV, or 3% of their mean size.", "parts_in_r²SCAN_eV": {"initial_state": -1.88, "screening": 0.36}, "alignment_and_images_included_in_r²SCAN_eV": -1.0, "reference_sites_in_r²SCAN": [{"neighbours": "6 O at 1.86 Å", "Bader_charge_e": 3.18}]}, {"line": "O 1s", "atom": "O2", "which": "the O whose bonds the defect changes most, or one of several such, which is on or near a site of its own, 1.6 Å from the nearest part of the defect", "neighbours_in_r²SCAN": "1 Si at 1.63 Å and 2 In at 2.13 to 2.41 Å", "Bader_charge_in_r²SCAN_e": -1.5, "against": "the line of O in the perfect crystal", "shift_eV": {"r²SCAN": -0.22, "HSE06": -0.25, "PBEsol": -0.3}, "agreement_between_methods": "The three methods agree on the sign. They span 0.08 eV, or 31% of their mean size.", "parts_in_r²SCAN_eV": {"initial_state": -0.91, "screening": 0.69}, "alignment_and_images_included_in_r²SCAN_eV": -0.78, "reference_sites_in_r²SCAN": [{"neighbours": "4 In at 2.13 to 2.23 Å", "Bader_charge_e": -1.29}]}, {"line": "In 3d", "atom": "In14", "which": "the In whose bonds the defect changes most, or one of several such, which is on or near a site of its own, 3.3 Å from the nearest part of the defect", "neighbours_in_r²SCAN": "6 O at 2.07 to 2.41 Å", "Bader_charge_in_r²SCAN_e": 1.94, "against": "the line of In on the same kind of site in the perfect crystal", "shift_eV": {"r²SCAN": -0.72, "HSE06": -0.73, "PBEsol": -0.69}, "shift_from_the_mean_line_of_all_its_sites_eV": {"r²SCAN": -0.71, "HSE06": -0.72, "PBEsol": -0.68}, "agreement_between_methods": "The three methods agree on the sign. They span 0.04 eV, or 6% of their mean size.", "parts_in_r²SCAN_eV": {"initial_state": -0.74, "screening": 0.02}, "alignment_and_images_included_in_r²SCAN_eV": -0.76, "reference_sites_in_r²SCAN": [{"share": 0.25, "neighbours": "6 O at 2.18 Å", "Bader_charge_e": 1.94, "shift_from_the_mean_eV": -0.04}, {"is_this_atom's": true, "share": 0.75, "neighbours": "6 O at 2.13 to 2.23 Å", "Bader_charge_e": 1.93, "shift_from_the_mean_eV": 0.01}]}], "structure_in_r²SCAN": {"shape": "One Si lies 0.53 Å from a 6-fold site of In, with 4 O at 1.63 to 1.68 Å. A 6-fold site of In is empty, 3.38 Å from the Si. The empty site of In is of kind 1 of 2, which has 6 O at 2.18 Å in the perfect crystal. The site of In that holds Si is of kind 2 of 2, which has 6 O at 2.13 to 2.23 Å in the perfect crystal.", "largest_force_eV_per_Å": 0.04, "nearest_and_most_shifted_atoms": {"columns": "atom, x, y and z (Å from the defect's middle), Bader charge (e), and initial-state shift (eV; In 3d, O 1s and Si 2p) from its own site in the perfect crystal, or for one of the defect's own atoms from its reference", "rows": ["Si1 1.292 0.001 -1.089 +3.15 -1.88", "O2 0.685 1.299 -0.314 -1.50 -0.91", "O3 0.262 -1.284 -0.766 -1.46 -0.64", "O4 2.572 -0.745 -0.298 -1.48 -0.25", "O5 2.113 0.559 -2.449 -1.50 -0.32", "O6 0.145 -1.074 2.567 -1.24 -1.29", "O7 -2.707 1.110 -0.453 -1.25 -1.47", "O8 -2.879 -1.430 2.239 -1.25 -1.58", "O9 -2.460 1.599 2.578 -1.25 -1.57", "O10 -0.493 1.511 -2.828 -1.27 -1.32", "In11 1.221 -2.117 1.101 +1.92 -0.39", "O12 -0.066 -1.495 -3.410 -1.27 -1.60", "In13 -1.310 -2.457 3.237 +1.92 -0.88", "In14 -1.272 2.424 -1.147 +1.94 -0.74", "In15 -3.786 2.160 1.075 +1.93 -1.01", "In16 -3.475 0.035 3.604 +1.93 -1.01", "In17 -1.333 0.004 -4.035 +1.94 -1.01"]}, "references": {"Si_In(+1)": "One Si lies on a 6-fold site of In, with 6 O at 1.86 Å. The site of In that holds Si is of kind 1 of 2, which has 6 O at 2.18 Å in the perfect crystal."}, "primitive_cell_Å": ["5.0785 5.0785 5.0785", "5.0785 -5.0785 -5.0785", "-5.0785 5.0785 -5.0785"], "supercell_matrix": [[-1, 1, 0], [-1, -1, -2], [-1, -2, -1]], "nearest_image_Å": 14.4}, "run_times": ["r²SCAN relaxation in VASP, with core levels and a triplet's single point, 2 runs (159 to 160 atoms): 1,347 to 2,218 s each on 16 vCPUs (AMD EPYC).", "r²SCAN relaxation of the perfect cell in VASP, with core levels and Bader charges (160 atoms): 545 s on 16 vCPUs (AMD EPYC).", "r²SCAN single point in VASP, and its Bader charges in critic2, 3 runs (159 to 160 atoms): 360 to 965 s each on 16 vCPUs (AMD EPYC).", "r²SCAN single points without a core hole and with each, in VASP, from a semilocal warm-up, 4 runs (159 to 160 atoms): 712 to 2,514 s each on 16 vCPUs (AMD EPYC, Intel Xeon).", "HSE06 single point without a core hole, in VASP, from a semilocal warm-up, 3 runs (159 to 160 atoms): 1,614 to 2,853 s each on 16 vCPUs (AMD EPYC, Intel Xeon).", "HSE06 single point with a core hole, in VASP, from a semilocal warm-up, 7 runs (159 to 160 atoms): 1,408 to 2,932 s each on 16 vCPUs (AMD EPYC, Intel Xeon).", "PBEsol single points without a core hole and with each, in VASP, from a semilocal warm-up, 4 runs (159 to 160 atoms): 420 to 1,126 s each on 16 vCPUs (AMD EPYC).", "PBEsol single point without a core hole, in VASP, from a semilocal warm-up (160 atoms): 215 s on 16 vCPUs (AMD EPYC)."]}